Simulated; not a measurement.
{"formula": "ZrNbAu", "space_group": "P4/nmm", "property": "Bader charges", "method": {"name": "r²SCAN, with Bader's analysis of the density", "program": "our DFT code", "known_error": "In our tests on over 100 crystals, our DFT code's and VASP's mean charges of an element differed by 0.01 e in the median, and by about 0.3 e at most, in perchlorates, where our DFT code's match a calculation with all the electrons."}, "notes": ["A Bader charge is not an oxidation state: in a salt it's usually smaller, and in an alloy it also counts how the atoms share the space.", "Our own script averages the atoms' charges, and gives any maximum of the density on a bond between two like atoms of a non-metal or metalloid to those atoms.", "Electrons between the atoms, as in an electride, count as an atom's unless the density has a maximum there.", "The values leave out spin–orbit coupling."], "values": {"mean_charges_e": {"Zr": 1.32, "Nb": -0.3, "Au": -1.02}, "mean_basin_volumes_Å3": {"Zr": 15.1, "Nb": 20.6, "Au": 22.0}}, "structure": {"origin_choice": 2, "cell": {"a": 3.474, "c": 9.564}, "sites": [["Zr", "2c", 0.25, 0.25, 0.2389], ["Nb", "2c", 0.25, 0.25, 0.5753], ["Au", "2c", 0.25, 0.25, 0.9158]], "relaxed_in": "r²SCAN", "starting_structure": "a calculated one from the Alexandria database"}, "ground_state": {"method": "r²SCAN", "program": "our DFT code", "energy_above_hull_meV_per_atom": 26, "magnetic_order": "none"}, "run_times": {"this_property": ["Our DFT code, r²SCAN single point with Bader charges (6 atoms, 768 k-points): 17 s on 4 vCPUs (AMD EPYC)."]}}